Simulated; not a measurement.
{"formula": "ScPtAs", "space_group": "P-62m", "property": "plasma frequency and Fermi velocity", "method": {"name": "r²SCAN", "program": "The DFT code and BoltzTraP2 26.3.1", "known_error": "In our tests on 28 metals, its plasma frequencies missed the measured ones by 13% in the median and were mostly too high, most of all in the magnets Fe and FeSn, at 1.7 and 2.6 times the measured."}, "notes": ["BoltzTraP2 interpolated the bands from 720 irreducible k-points. The sums over the Fermi surface are at 300 K, without spin–orbit coupling. The plasma frequency is Drude's, unscreened. All electrons are taken to have one mean free path λ, which isn't calculated. Correlations that make electrons heavier are left out."], "caution": "Some of these results are doubtful; see the notes after them.", "structure": {"cell": {"a": 6.82, "c": 3.852}, "sites": [["Sc", "3f", 0.4021, 0, 0], ["Pt", "3g", 0.7257, 0, 0.5], ["As", "1a", 0, 0, 0], ["As", "2d", "1/3", "2/3", 0.5]], "relaxed_in": "r²SCAN", "starting_structure": "a calculated one from the Alexandria database"}, "values": {"plasma_frequency_eV": 1.15, "rms_fermi_velocity_1e5_m_per_s": 3.23, "resistivity_times_mean_free_path_1e-16_ohm_m2": 129, "lowest_plasma_frequency_eV": 1.01, "highest_plasma_frequency_eV": 1.39, "resistivity_times_mean_free_path_along_best_axis_1e-16_ohm_m2": 87.7, "resistivity_times_mean_free_path_along_worst_axis_1e-16_ohm_m2": 170}, "ground_state": {"method": "r²SCAN", "program": "dft", "energy_above_hull_meV_per_atom": 89, "magnetic_order": "none"}, "notes_on_the_results": {"notes": ["The plasma frequency is 1.01 eV in the ab plane and 1.39 along c, with a root mean square of 1.15. On their own k-mesh, these sums have 0.084 states per eV and atom at the Fermi level.", "The resistivity times λ is 170 × 10⁻¹⁶ Ω m² in the ab plane and 87.7 along c, with a harmonic mean of 129.", "In this method it has few carriers, whose number rests on a slight overlap of the bands, so these figures are only rough.", "The remaining notes are on the crystal's structure and ground state.", "Another structure of this formula, one built by analogy with a form of ScPtSb, in space group F-43m, lies 73 meV per atom below the crystal.", "The ground state's bands, in r²SCAN, touch or overlap only slightly, and that functional can close a real gap."]}, "run_times": {"this_property": ["r²SCAN single point with band energies, 2 runs (9 atoms, 360 k-points): 24 s (bands at 126 k-points) and 37 s (bands at 56 k-points) on 4 vCPUs (Intel Xeon).", "r²SCAN single point with band energies, 5 runs (9 atoms, 360 k-points): from 8 s (bands at 312 k-points) to 25 s (bands at 320 k-points) on 16 vCPUs, summing to 92 s.", "BoltzTraP2, band interpolation and Boltzmann transport, 4 runs (9 atoms): from 2 s (5 bands, 56 irreducible k-points) to 6 s (6 bands, 720 irreducible k-points) on 4 vCPUs (Intel Xeon), summing to 14 s.", "Together these used 30 vCPU-minutes."]}}